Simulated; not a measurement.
{"formula": "Bi2Se2S", "space_group": "Pnma", "property": "point defect", "of": {"defect": "interstitial H"}, "method": {"name": "DD-RSH-CAM supercell at one k-point, with the atoms held where r²SCAN+rVV10 left them after a search in PBEsol, and corrected for its size", "program": "VASP 6.6.1, with our DFT code for the band gap and the permittivities, and pydefect 0.10.1 for the correction", "known_error": "Hydrogen's levels were 0.13 eV from measured ones on average in eight semiconductors."}, "notes": ["Charges from +1 to −1 were calculated, in a supercell of 60 atoms whose images lie 11.4 Å apart. There, at one mean-value k-point, away from Γ, VASP relaxed eleven defect structures with PBEsol, and then, with r²SCAN+rVV10, the best at each charge that the defect held. A relaxation stops, often at its first step in the second functional, once it is predicted to gain under 4 meV more in the first or 8 meV in the second, and that gain is counted. One that runs out of steps may have up to 50 meV left. The size correction (after Kumagai and Oba) uses a static permittivity of 21 to 110 by axis.", "Only its likeliest places were calculated, so a lower one may have been missed. Only the nearest neighbours are listed, so longer bonds may be left out.", "The remaining notes are on the crystal's structure and ground state.", "Without spin–orbit coupling, the gap in r²SCAN+rVV10 of a compound of Pb, Bi or Po can be far wider than the real one, as it is in PbTe and Bi₂Te₃.", "With spin–orbit coupling a gap in r²SCAN+rVV10 is usually too narrow, so it needn't be nearer the real one than the gap without."], "caution": "Some of these results are doubtful; see the notes after them.", "structure": {"cell": {"a": 11.651, "b": 4.084, "c": 11.366}, "sites": [["Bi", "4c", 0.0131, 0.25, 0.1656], ["Bi", "4c", 0.3387, 0.25, 0.9627], ["Se", "4c", 0.0526, 0.25, 0.6337], ["Se", "4c", 0.2217, 0.25, 0.2994], ["S", "4c", 0.3815, 0.25, 0.5546]], "relaxed_in": "r²SCAN+rVV10", "starting_structure": "a calculated one from the Materials Project"}, "values": {"host_band_gap_eV": 1.47, "stable_charges": [1, -1], "further_charges_may_be_stable": true, "transition_levels": [{"charges": "+1/-1", "above_valence_band_eV": 1.45, "below_conduction_band_eV": 0.02}]}, "ground_state": {"method": "r²SCAN+rVV10", "program": "our DFT code", "energy_above_hull_meV_per_atom": 9, "magnetic_order": "none"}, "notes_on_the_results": {"notes": ["VASP then ran DD-RSH-CAM on two of the defect's structures and on the perfect cell, with the atoms held. Those are the states that were stable in r²SCAN or might become so, and the hybrid hasn't tested any other charge. The valence-band top is the perfect cell's highest level, moved by r²SCAN's step from its k-point to the true top, and the gap of 1.5 eV is DD-RSH-CAM's by our DFT code. These values leave out spin–orbit coupling, which narrows the ground state's gap by 0.47 eV. DD-RSH-CAM's share of exact exchange falls from 100% at short range to 7% at long range, which is the inverse of the crystal's electronic permittivity, and is half way between at 0.4 Å.", "As the Fermi level rises through the gap, the defect's charge goes from +1 to −1. (+1/−1) lies 1.45 eV above the valence-band top and 0.02 eV below the conduction-band bottom. It takes more than one electron at once, but there the charge 0 lies 0.02 eV higher by a hydrogen-like estimate, so near that a negative U isn't shown.", "Counting from the valence-band top, the study from r²SCAN+rVV10's energies, in HSE06's gap of 1.5 eV, has (+1/−1) at 1.34 eV. That puts (+1/−1) 0.19 eV below HSE06's conduction-band bottom.", "At a charge of +1, it has 1 S at 1.36 Å. At a charge of −1, it has 1 Bi at 1.92 Å.", "The level (+1/−1) lies so near the conduction-band bottom that the charge −1 may not be stable.", "The remaining notes are on the crystal's structure and ground state.", "The crystal lies 9 meV per atom above another structure of this formula, one built by analogy with a form of Bi₂Te₂S, in space group R-3m.", "The ground state's band edges weren't searched for again with spin–orbit coupling, so its gap with that may be too wide."]}, "run_times": {"this_property": ["Our DFT code, r²SCAN DFPT permittivity and Born charges with their ground state (20 atoms, 40 k-points, further k-points of its own for the field's response): 9.6 min on 4 vCPUs (Intel Xeon 6975P-C).", "Our DFT code, RPA@r²SCAN dielectric matrix at one q-point with its ground state (20 atoms, 2 k-points, 2,256 empty bands, 100 eV screening cutoff): 1.8 min on 16 vCPUs (AMD EPYC).", "Our DFT code, DD-RSH-CAM single point (20 atoms, 32 k-points): 3.0 min on 32 vCPUs (AMD EPYC).", "Our DFT code, DD-RSH-CAM's screened stand-in single point with band energies (20 atoms, 32 k-points, bands at 4 k-points): 4.1 min on 32 vCPUs (AMD EPYC).", "Our DFT code, r²SCAN single point, 2 runs (20 atoms): 18 s (20 k-points) and 24 s (84 k-points) on 4 vCPUs.", "Our DFT code, r²SCAN single point with band energies, 3 runs (20 atoms, 20 k-points): from 26 s (bands at 24 k-points) to 33 s (bands at 18 k-points) on 4 vCPUs (Intel Xeon), summing to 91 s.", "Our DFT code, HSE06 single point with band energies (20 atoms, 32 k-points, bands at 4 k-points): 3.4 min on 32 vCPUs (AMD EPYC).", "Our DFT code, r²SCAN single point with band energies (20 atoms, 63 k-points, bands at 4 k-points): 36 s on 4 vCPUs (AMD EPYC).", "Our DFT code, r²SCAN DFPT Γ-point phonons, permittivity and Born charges with their ground state (20 atoms, 40 k-points, further k-points of its own for the field's response): 3.8 min on 16 vCPUs (AMD EPYC).", "pydefect, finite-size charge corrections, 13 runs: 2 to 4 s each on 4 vCPUs, summing to 47 s.", "Its runs, timed or not, include those on the perfect crystal, and the semilocal search for the defect's structures."]}}